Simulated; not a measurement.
{"formula": "NaBaAsF6", "space_group": "P312", "property": "Bader charges", "method": {"name": "r²SCAN, with Bader's analysis of the density", "program": "our DFT code", "known_error": "In our tests on over 100 crystals, our DFT code's and VASP's mean charges of an element differed by 0.01 e in the median, and by about 0.3 e at most, in perchlorates, where our DFT code's match a calculation with all the electrons."}, "notes": ["A Bader charge is not an oxidation state: in a salt it's usually smaller, and in an alloy it also counts how the atoms share the space.", "Our own script averages the atoms' charges, and gives any maximum of the density on a bond between two like atoms of a non-metal or metalloid to those atoms.", "The remaining notes are on the crystal's structure and ground state.", "The gap of a halide in r²SCAN is typically 25 to 35% too narrow, by our tests."], "structure": {"cell": {"a": 5.705, "c": 5.519}, "sites": [["Na", "1a", 0, 0, 0], ["Ba", "1d", "1/3", "2/3", 0.5], ["As", "1e", "2/3", "1/3", 0], ["F", "6l", 0.361, 0.0448, 0.7886]], "relaxed_in": "r²SCAN", "starting_structure": "a calculated one from the Alexandria database"}, "values": {"mean_charges_e": {"Na": 0.9, "Ba": 1.76, "As": 2.03, "F": -0.78}, "mean_basin_volumes_Å3": {"Na": 7.9, "Ba": 26.9, "As": 11.0, "F": 17.7}}, "ground_state": {"method": "r²SCAN", "program": "our DFT code", "energy_above_hull_meV_per_atom": 116, "magnetic_order": "none"}, "notes_on_the_results": {"notes": ["The basins leave out 2% of the cell, where the density is under 0.001 electrons per bohr³."]}, "run_times": {"this_property": ["Our DFT code, r²SCAN single point with Bader charges (9 atoms, 7×7×7 k-mesh): 22 s on 4 vCPUs (Intel Xeon)."]}}